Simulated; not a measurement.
{"property": "XPS core-level shifts at a defect", "host": "zinc-blende GaAs", "formula": "GaAs", "space_group": "F-43m", "defect": "Se on a site of As next to Si on a site of As", "symbol": "Se_As–Si_As(0)", "charge": 0, "series": ["Core-level shifts of Se in zinc-blende GaAs", "Core-level shifts of Si in zinc-blende GaAs", "Core-level shifts of the host's atoms around a guest on a site of As next to Si on a site of As in zinc-blende GaAs"], "method": "Every value is calculated by DFT, and not measured, in the plane-wave PAW program VASP 6.6.1. The cell has 216 sites, on a lattice from r²SCAN in our DFT code, with one mean-value k-point, a cutoff of 410 eV, a finer grid for the density than usual and the PAW files As_GW, Ga_GW, Se_GW and Si_GW. The Ga that gets a hole has Ga_d_GW instead, whose d shell is in the valence, both with the hole and without, but not in the relaxation or the table of atoms. The start is the lowest state of this charge in an earlier search of many sites, shapes and spins, in r²SCAN and HSE06. Its relaxation is in the meta-GGA r²SCAN, as a closed shell. That state's bonds, charges and core levels are used to choose at most three atoms, within 5.5 Å of the defect. On that structure, r²SCAN, the screened hybrid HSE06 and the GGA PBEsol give each one's binding energy as the difference of two total energies (ΔSCF), without and with a whole core hole. Its electron leaves the cell, the valence electrons relax, and the atoms and the other core electrons are held. The hole has no spin, and there is no spin–orbit coupling. Such an energy holds a constant of the PAW file, so only its shift is given, from a reference in the same supercell. Our own code aligns each cell with the perfect one by its far atoms' core levels, and takes out the potential of a charged defect's images, as Kumagai and Oba's point charges (Phys. Rev. B 89, 195205) in the crystal's calculated static permittivity. Bader charges are from critic2, with the smooth valence density summed in the whole density's basins, so they can differ from all-electron ones. The warm-ups start from neutral atoms' density, which in a charged cell draws a harmless warning from VASP's mixer (BRMIX).", "definitions": "A positive shift is to a higher binding energy. It's that between two peaks of one sample, with one Fermi level, in the limit of few defects. A defect that moves the Fermi level also moves all the peaks together, which isn't counted. A charged defect's own potential is counted, with no screening by free carriers or by a nearby defect of the other sign. The initial-state part is from the Kohn–Sham core level in the ground state, and the screening part is the rest, which is negative where the electrons screen the hole better than at the reference. The final state is the one that an SCF with a closed shell reached, and there are no satellites, widths or intensities. Few atoms lie beside a dilute defect, so a shift doesn't show that its peak could be seen. A small v is a vacancy.", "lab_check": "This method missed its lab check, whose mark was a mean miss of 25%. On 36 shifts of a host's atom with one or two known bonds changed, r²SCAN's mean miss was 0.63 eV, or 56% of the measured shifts' mean size (59% in HSE06 and 52% in PBEsol). Of the 34 that were measured at 0.3 eV or more, it gave 33 the right sign and 1 almost no shift, but it gave the smaller shift of Si–H in silicon the wrong sign. All are lines of O, C, Si, Ge or As, so no metal's line was checked, and none was measured at a lone defect in a bulk crystal. They are of the same bond at a surface, at an interface or in a film, where its strain, screening and charge differ. Our shift was too large in 13 of the 14 where our defect was charged (mostly O–H), and too small in 15 of the 22 where it was neutral. On 6 shifts between two forms of a guest, mostly in heavily doped or implanted samples, r²SCAN's mean miss was 2.55 eV (89%), with every sign right. Most of that miss is from two shifts in SiO₂ between forms of opposite charge, which it made about 2.5 times too large.", "known_error": "In our tests in r²SCAN, a cell about twice as large moved 35 shifts at 16 charged defects by a mean 0.02 eV (1.5% of their mean size) and at most 0.08, and 12 shifts at 6 neutral ones by a mean 0.04 eV (6%) and at most 0.15, at a deep defect in silicon. A cutoff of 600 eV with harder PAW files for the light elements moved 20 shifts by a mean 0.01 eV (0.7%). Like atoms' core levels in the perfect cells differ by up to 0.04 eV, and mostly by under 0.01, so a shift of under 0.1 eV means little. Searching 61 defects again, with three times the random moves, found a lower state at 7 of their 183 stable charges (4%).", "notes": ["With one k-point, atoms that should be alike beside a deep defect in silicon can differ in their places and shifts, and the most shifted of them is the one given. This host's narrow gap probably gives it the same error.", "In our tests on a few gas molecules, the frozen core of this PAW file for Si made Si 2p shifts about 10% larger than all-electron ΔSCF's in PySCF with bonds to F or Cl, and about 20% with bonds to O."], "lines": [{"line": "Se 3d", "atom": "Se1", "which": "the defect's own Se", "neighbours_in_r²SCAN": "4 Ga at 2.54 to 2.60 Å", "Bader_charge_in_r²SCAN_e": -0.74, "against": "the line of Se_As(+1) in the same crystal", "shift_eV": {"r²SCAN": -0.28, "HSE06": -0.29, "PBEsol": -0.27}, "agreement_between_methods": "The three methods agree on the sign. They span 0.02 eV, or 7% of their mean size.", "parts_in_r²SCAN_eV": {"initial_state": -0.28, "screening": 0.0}, "alignment_and_images_included_in_r²SCAN_eV": -0.17, "reference_sites_in_r²SCAN": [{"neighbours": "4 Ga at 2.56 Å", "Bader_charge_e": -0.73}]}, {"line": "Si 2p", "atom": "Si2", "which": "the defect's own Si", "neighbours_in_r²SCAN": "4 Ga at 2.37 to 2.38 Å", "Bader_charge_in_r²SCAN_e": -0.08, "against": "the line of Si_Ga(+1) in the same crystal", "note": "With the hole in the reference the far atoms feel only part of the charge that they do of a hole in the perfect crystal (73% in PBEsol). So some charge may have fallen towards that hole, or another final state may lie close by, and this shift is less sure.", "shift_eV": {"r²SCAN": -2.72, "HSE06": -2.76, "PBEsol": -2.42}, "agreement_between_methods": "The three methods agree on the sign. They span 0.34 eV, or 13% of their mean size.", "parts_in_r²SCAN_eV": {"initial_state": -2.66, "screening": -0.06}, "alignment_and_images_included_in_r²SCAN_eV": -0.17, "reference_sites_in_r²SCAN": [{"neighbours": "4 As at 2.39 Å"}]}, {"line": "Ga 2p", "atom": "Ga3", "which": "the Ga whose bonds the defect changes most, or one of several such, which is on or near a site of its own, 2.4 Å from the nearest part of the defect", "neighbours_in_r²SCAN": "1 Si at 2.37 Å, 2 As at 2.45 Å and 1 Se at 2.60 Å", "Bader_charge_in_r²SCAN_e": 0.51, "against": "the line of Ga in the perfect crystal", "shift_eV": {"r²SCAN": -0.04, "HSE06": -0.04, "PBEsol": -0.04}, "agreement_between_methods": "The three methods agree that it's within 0.1 eV of zero. They span 0.00 eV.", "parts_in_r²SCAN_eV": {"initial_state": -0.05, "screening": 0.01}, "alignment_and_images_included_in_r²SCAN_eV": 0.0, "reference_sites_in_r²SCAN": [{"neighbours": "4 As at 2.45 Å", "Bader_charge_e": 0.67}]}], "structure_in_r²SCAN": {"shape": "One Se lies on a 4-fold site of As, with 4 Ga at 2.54 to 2.60 Å. One Si lies on a 4-fold site of As, with 4 Ga at 2.37 to 2.38 Å. Those two atoms are 4.03 Å apart.", "largest_force_eV_per_Å": 0.02, "triplet_above_the_closed_shell_at_this_structure_and_k_point_eV": 1.51, "nearest_and_most_shifted_atoms": {"columns": "atom, x, y and z (Å from the defect's middle), Bader charge (e), and initial-state shift (eV; As 3d, Ga 2p, Se 3d and Si 2p) from its own site in the perfect crystal, or for one of the defect's own atoms from its reference. The initial-state shifts of Ga are rough here, with the d shell frozen, which has moved them by up to 0.6 eV, or more than their size", "rows": ["Se1 1.426 -1.425 0.015 -0.74 -0.28", "Si2 -1.426 1.426 -0.015 -0.08 -2.66", "Ga3 -0.112 0.112 1.449 +0.51 -0.08", "Ga4 -2.807 0.040 -1.358 +0.50 -0.48", "Ga5 -0.041 2.806 -1.358 +0.50 -0.48", "Ga6 -2.787 2.787 1.392 +0.50 -0.48", "Ga7 2.892 -2.893 1.479 +0.72 +0.42", "Ga8 -0.059 -2.882 -1.470 +0.71 +0.41", "Ga9 2.883 0.059 -1.471 +0.71 +0.41", "As10 -4.250 1.404 -2.823 -0.67 -0.11", "As11 -1.404 4.250 -2.823 -0.67 -0.11", "As12 -4.245 4.245 0.025 -0.67 -0.11", "As13 -1.433 -1.403 -2.827 -0.66 +0.00", "As14 1.402 1.433 -2.828 -0.66 +0.00", "As15 4.254 -1.406 2.850 -0.66 +0.11", "As16 1.406 -4.255 2.850 -0.66 +0.11", "As17 4.260 -4.260 0.000 -0.67 +0.12"]}, "references": {"Se_As(+1)": "One Se lies on a 4-fold site of As, with 4 Ga at 2.56 Å.", "Si_Ga(+1)": "One Si lies on a 4-fold site of Ga, with 4 As at 2.39 Å."}, "primitive_cell_Å": ["2.8340 -2.8341 0.0000", "-2.8340 0.0000 -2.8340", "2.8340 2.8341 0.0000"], "supercell_matrix": [[3, 6, 3], [3, 0, 3], [3, 0, -3]], "nearest_image_Å": 17}, "run_times": ["r²SCAN relaxation in VASP, with core levels and a triplet's single point, 3 runs (216 atoms): 892 to 1,463 s each on 16 vCPUs (AMD EPYC, Intel Xeon).", "r²SCAN relaxation of the perfect cell in VASP, with core levels (216 atoms): 655 s on 16 vCPUs (AMD EPYC).", "r²SCAN single point in VASP, and its Bader charges in critic2, 4 runs (216 atoms): 850 to 1,143 s each on 16 vCPUs (AMD EPYC, Intel Xeon).", "r²SCAN single points without a core hole and with each, in VASP, from a semilocal warm-up, 6 runs (216 atoms): 717 to 1,396 s each on 16 vCPUs (AMD EPYC, Intel Xeon).", "HSE06 single point without a core hole, in VASP, from a semilocal warm-up, 6 runs (216 atoms): 1,531 to 2,711 s each on 16 vCPUs (AMD EPYC, Intel Xeon).", "HSE06 single point with a core hole, in VASP, from a semilocal warm-up, 7 runs (216 atoms): 1,613 to 2,628 s each on 16 vCPUs (AMD EPYC, Intel Xeon).", "PBEsol single points without a core hole and with each, in VASP, from a semilocal warm-up, 6 runs (216 atoms): 350 to 823 s each on 16 vCPUs (AMD EPYC, Intel Xeon).", "PBEsol single point without a core hole, in VASP, from a semilocal warm-up (216 atoms): 140 s on 16 vCPUs (Intel Xeon)."]}